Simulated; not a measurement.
{"formula": "InSnTe3", "space_group": "C2/m", "property": "lattice thermal conductivity", "of": {"temperature_K": 300}, "method": {"name": "the phonons' Boltzmann equation with three-phonon, four-phonon and isotope scattering but none by electrons, and wave-like tunnelling between branches, on forces from r²SCAN+rVV10", "program": "The DFT code, phono3py 4.13 and FourPhonon 1.3, with our own scripts for the force constants", "known_error": "In our tests near 300 K, some in PBEsol, crystals that were too anharmonic for this method or had imaginary modes came out at 0.3 to 4 times the measured value."}, "notes": ["The crystal is taken as perfectly ordered, and any mixing of its elements on one kind of site, as in a solid solution, would usually lower the conductivity, and greatly if their masses differ widely.", "An element's sites are numbered in the order in which the structure lists them.", "The supercells' electrons are smeared by 0.2 eV, which weakens any anomaly that comes from the Fermi surface.", "Wavevectors q are in the reciprocal axes of the conventional cell.", "The values leave out spin–orbit coupling."], "caution": "Some of these results are doubtful; see the notes after them.", "values": {"conductivity_W_per_m_K": null}, "structure": {"cell": {"a": 14.084, "b": 4.138, "c": 12.654, "beta": 118}, "sites": [["In", "4i", 0.1629, 0, 0.3106], ["Sn", "4i", 0.1786, 0, 0.8271], ["Te", "4i", 0.1532, 0, 0.0689], ["Te", "4i", 0.1757, 0, 0.591], ["Te", "4i", 0.5005, 0, 0.2741]], "relaxed_in": "r²SCAN+rVV10", "starting_structure": "a calculated one from the Alexandria database"}, "ground_state": {"method": "r²SCAN+rVV10", "program": "dft", "energy_above_hull_meV_per_atom": 74, "magnetic_order": "none"}, "notes_on_the_results": {"notes": ["The conductivity isn't settled, since at 300 K the calculated widths of its phonons are on average 10.1% of their frequencies, and we trust this perturbation theory only up to 8%. The fitted force constants give no imaginary phonon.", "Much of the heat would pass by tunnelling between modes, which this method overestimates in a crystal of weakly bound layers, chains or molecules. The solution itself came to 0.44 W/(m K), as a mean over directions. That and the figures below may be far off, and count as no values. In our tests, crystals that were too anharmonic mostly came out at 0.4 to 0.9 times their measured conductivities, but CuI at 4 times. The force constants were fitted to the forces in 142 randomly displaced supercells, without the long-range forces of Born charges, which need a gap.", "By direction, the solution came to 0.35 W/(m K) along a, 0.73 along b and 0.29 along c, and its principal values are 0.25, 0.35 and 0.73. The lowest lies 11° from the normal to a and b. The lowest isn't settled, since much of it is tunnelling between modes, which this method overestimates across weakly bound layers or chains.", "In r²SCAN+rVV10 the crystal has no gap, or one of under 0.1 eV. Heat that electrons carry, which is most of a good metal's, is left out, and so is their scattering of phonons. In our test, InAs, InSb and black phosphorus, whose calculated gaps are under 0.1 eV, came within 13% of their measured conductivities. Cu, TiC and θ-TaN came within 15% of the lattice's part in published calculations that have that scattering, but W was 4 times as high. Al was about 2 to 3.5 times as high as published even without it. TiN, HfN, TaC and NbC, which were checked for their high values, were 4 to 9 times as high as published lattice parts.", "The heat capacity is 1.25 MJ/(m³ K). In displacements as large as classical thermal motion's, the cubic forces are 26% of the harmonic ones. The strongest bonds set that figure, which says little of a loosely held atom. Over all the modes, most of which carry little heat, the phonons' widths are on average 10.1% of their frequencies. Four-phonon collisions make 25% of the scattering of those that carry the heat.", "Half of the heat is carried by phonons below 32 cm⁻¹, and nine tenths below 95, in a spectrum that reaches 169. Half is carried by free paths of over 3.6 nm, in modes that hold 2.0% of the heat capacity. Half is carried by phonons that are faster than 1.3 km/s, and half by those that live longer than 2.5 ps. These medians follow whichever modes still carry the heat, so more scattering can raise them.", "By frequency, in steps of 20 cm⁻¹ from zero, the shares of the heat are 33, 27, 20, 7, 4, 3 and 2%, with 4% above 140. By branch, counted from the lowest at each wavevector, the first 6 carry 14, 22, 10, 5, 7 and 5%, and the other 24 together 37%.", "These are the 8 modes with the largest shares of the heat on this mesh of 950 wavevectors, each with its number of equivalent wavevectors, its frequency, speed and lifetime, and their joint share: branch 2 at q = (0, 1/19, 0), ×2, 7 cm⁻¹, 1.6 km/s, 80 ps, 3.1%; branch 3 at q = (0, 1/19, 1/5), ×4, 20 cm⁻¹, 2.8 km/s, 9.2 ps, 2.3%; branch 2 at q = (0, 0, 1/5), ×2, 7 cm⁻¹, 1.2 km/s, 68 ps, 1.9%; branch 2 at q = (1/5, 0, 0), ×2, 8 cm⁻¹, 1.5 km/s, 41 ps, 1.8%; branch 1 at q = (1/5, 0, 0), ×2, 6 cm⁻¹, 1.4 km/s, 49 ps, 1.8%; branch 1 at q = (1/5, 1/19, 0), ×4, 9 cm⁻¹, 1.4 km/s, 22 ps, 1.3%; branch 2 at q = (1/5, 1/19, −1/5), ×4, 10 cm⁻¹, 1.6 km/s, 15 ps, 1.2%; branch 1 at q = (1/5, 0, −1/5), ×2, 9 cm⁻¹, 1.5 km/s, 24 ps, 1.2%. The modes nearest Γ also stand for the longer waves that the mesh misses, so their shares, and those of the lowest frequencies, depend on the mesh. The four-phonon rates are sampled at random, so the lifetime and share of a mode that is scattered mostly that way can be far off.", "It would be 28% higher without four-phonon scattering, the same with one isotope of each element, and 1% lower by relaxation times, which treat every collision as resisting the flow. Tunnelling between modes gives 38% of it, or 0.17 W/(m K), which is left out of the shares of the heat above. Our own correction for the longest sound waves, which phono3py's mesh samples poorly, gives 6% of the conductivity. In grains of 100 nm, whose walls scatter every phonon, it is 0.41 W/(m K), or 93% as much. That includes 0.17 W/(m K) of tunnelling, which was calculated again with the walls' scattering added to the modes' widths. Of the heat in those grains, tunnelling aside, half is carried below 36 cm⁻¹ and nine tenths below 104, and the lowest three branches carry 41%. Tunnelling isn't calculated again for the mean values without four-phonon scattering and with one isotope of each element, but is held at 0.17 W/(m K).", "By the fitted force constants, the lowest optical mode at Γ is 22 cm⁻¹, with 68% of its kinetic energy on Te (37% on Te3 and 23% on Te2) and 25% on In; and the lowest mode of the waves that double the cell, at q = (0, 0, 1/2), is 13 cm⁻¹, moving the atoms mostly along a, with 64% of its kinetic energy on Te (26% on Te3 and 20% on Te1), 19% on In and 16% on Sn. Under 40 cm⁻¹ the fit can be off by tens of cm⁻¹, and can hide a weak instability. A mode can be low because its atoms are heavy, so these shares needn't show which atom is held most loosely.", "At 300 K its phonons are strongly damped. Heat then also shifts their frequencies, which is left out, and can change the value by a third or more.", "A separate calculation of its harmonic spectrum, by frozen waves, found no imaginary mode at its own wavevectors.", "The remaining notes are on the crystal's structure and ground state.", "Another structure of this formula, one built by analogy with a form of InSiTe₃, in space group P-31m, lies 9 meV per atom below the crystal."]}, "run_times": {"this_property": ["Drawing of randomly displaced supercells: 1 s on 4 vCPUs (AMD EPYC).", "r²SCAN+rVV10 single point, 146 runs: from 16 s (30 atoms, 16 k-points) to 3.1 min (50 atoms, 24 k-points) on 16 vCPUs (Intel Xeon), summing to 1.9 h.", "phono3py and FourPhonon, phonon Boltzmann transport with three-phonon scattering and randomly sampled four-phonon processes, after a fit of force constants to given forces (10 atoms, 950 three-phonon q-points): 8.8 min on 16 vCPUs (Intel Xeon).", "Together these used 33 vCPU-hours."]}}